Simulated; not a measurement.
{"formula": "Zn4B6O13", "space_group": "I-43m", "property": "point defect", "of": {"defect": "B vacancy"}, "method": {"name": "HSE06 supercell at one k-point, with the atoms held where r²SCAN left them after a search in PBEsol, and corrected for its size", "program": "VASP 6.6.1, with our DFT code for the band gap and the permittivities, and pydefect 0.10.1 for the correction", "known_error": "This sort of defect wasn't checked systematically, but donors' levels deeper than 0.1 eV were 0.3 eV from measured ones on average, and anion vacancies' 0.5 eV; it binds localised holes less deeply than our study in r²SCAN, by up to 2 eV in the widest gaps."}, "notes": ["VASP then ran HSE06 on six of the defect's structures and on the perfect cell, with the atoms held. Those are the states that were stable in r²SCAN or might become so, and the hybrid hasn't tested any other charge. The valence-band top is the perfect cell's highest level, moved by r²SCAN's step from its k-point to the true top, and the gap of 5.5 eV is HSE06's by our DFT code.", "At a charge of −1 or above, the vacancy's holes can bond the anions around it in many ways. So further starting structures brought those anions together, or moved one towards the empty site. The most promising new structures, if any, were also relaxed in r²SCAN, and count where it finds them clearly lower. A still lower one isn't ruled out.", "The remaining notes are on the crystal's structure and ground state.", "The gap in r²SCAN is typically 20 to 30% too narrow, by our tests."], "caution": "Some of these results are doubtful; see the notes after them.", "structure": {"cell": {"a": 7.462}, "sites": [["Zn", "8c", 0.1527, 0.1527, 0.1527], ["B", "12d", 0.25, 0.5, 0], ["O", "2a", 0, 0, 0], ["O", "24g", 0.14, 0.14, 0.4151]], "relaxed_in": "r²SCAN", "starting_structure": "a measured one from the Crystallography Open Database"}, "values": {"host_band_gap_eV": 5.48, "stable_charges": [1, 0, -1, -3], "further_charges_may_be_stable": true, "transition_levels": [{"charges": "+1/0", "above_valence_band_eV": 2.1, "below_conduction_band_eV": 3.38}, {"charges": "0/-1", "above_valence_band_eV": 2.38, "below_conduction_band_eV": 3.1}, {"charges": "-1/-3", "above_valence_band_eV": 3.3, "below_conduction_band_eV": 2.18}]}, "ground_state": {"method": "r²SCAN", "program": "our DFT code", "energy_above_hull_meV_per_atom": 0, "magnetic_order": "none"}, "notes_on_the_results": {"notes": ["Charges from +1 to −3 were calculated, in a supercell of 92 atoms whose images lie 10.6 Å apart. There, at one mean-value k-point, away from Γ, VASP relaxed 32 defect structures with PBEsol, and then, with r²SCAN, the best at each charge that the defect held. A relaxation stops, often at its first step in the second functional, once it is predicted to gain under 4 meV more in the first or 8 meV in the second, and that gain is counted. One that runs out of steps may have up to 50 meV left. The size correction (after Kumagai and Oba) uses a static permittivity of 7.3.", "A hybrid can put a charge's structures and spins in another order than r²SCAN does, and tends to favour bonds between anions. So any other one that r²SCAN had relaxed was to be repeated too, if by r²SCAN's differences of energy it would come within 0.2 eV of being stable in HSE06, or within 0.8 eV where it has more such bonds than r²SCAN's choice. That added one run, at a charge of −1. For the charge of −1, a state with one more such bond and no unpaired electron lies 0.30 eV below the first one that HSE06 ran, and takes its place. r²SCAN had put it 0.22 eV above its own choice.", "As the Fermi level rises through the gap, the defect's charge goes from +1 to 0, then −1, then −3. (+1/0) lies 2.10 eV above the valence-band top and 3.38 eV below the conduction-band bottom. (0/−1) lies 2.38 eV above the valence-band top and 3.10 eV below the conduction-band bottom. (−1/−3) lies 3.30 eV above the valence-band top and 2.18 eV below the conduction-band bottom. It takes more than one electron at once, but there the charge −2 lies 0.06 eV higher, so near that a negative U isn't shown.", "Counting from the valence-band top, the study from r²SCAN's energies, in the same gap, has (+1/0) at 1.83 eV; (0/−1) at 2.37 eV; (−1/−2) unsettled at 2.86 eV; (−2/−3) at 3.83 eV. That study's energy at a charge of −2 isn't plain r²SCAN's, whose self-interaction tends to spread a carrier. The trapped hole's energy is taken from its orbital, as calculated in the same structure without that carrier.", "At a charge of −3, its 4 nearest O (at first 1.47 Å away) move about 0.25 Å outwards. At a charge of −1, its 4 nearest O (at first 1.47 Å away) move by up to 0.2 Å outwards, and two O have formed a bond of 1.48 Å. At a charge of 0, with one unpaired electron and 84% of the atoms' spin on two O, its 4 nearest O (at first 1.47 Å away) move by under 0.05 Å on average, and two O have formed a bond of 1.49 Å. At a charge of +1, its 4 nearest O (at first 1.47 Å away) move about 0.1 Å inwards, and 4 atoms have between them formed 2 O–O bonds of 1.50 Å.", "At a charge of +1, HSE06 leaves a force of 0.8 eV/Å, net of any in the perfect cell, on an atom, so that state might gain up to some tenths of an eV by relaxing. With self-interaction taken out, the study in r²SCAN traps a hole 3.83 eV from the valence-band top, at a charge of −2. Methods can differ by half an eV or more on such a carrier, even on one structure.", "HSE06 often makes so wide a gap too narrow, by a few tenths of an eV or, in the widest, by over 2 eV, so levels may lie further from one edge or both than is given, and one just inside the true gap may be missed.", "Separate calculations, on this crystal or similar ones, suggest that, at a charge of −3, the vacancy may have a lower structure than this search found, in which an atom of another element has left its own site for the empty one. So a level may be off by some tenths of an eV. The values and notes are for the structures that were found, which may persist behind a barrier that wasn't calculated."]}, "run_times": {"this_property": ["Our DFT code, r²SCAN single point (23 atoms, 4×4×4 k-mesh): 10 s on 4 vCPUs (AMD EPYC).", "Our DFT code, HSE06 single point with band energies (23 atoms, 3×3×3 k-mesh, bands at 1 k-point): 18 s on 16 vCPUs (AMD EPYC).", "Our DFT code, r²SCAN single point with band energies (23 atoms, 5×5×5 k-mesh, bands at 4 k-points): 12 s on 4 vCPUs (AMD EPYC).", "Our DFT code, r²SCAN DFPT Γ-point phonons, permittivity and Born charges with their ground state (23 atoms, 4×4×4 k-mesh, further k-points of its own for the field's response): 81 s on 4 vCPUs (AMD EPYC 9R45).", "pydefect, finite-size charge corrections, 44 runs: 1 to 4 s each on 4 vCPUs, summing to 98 s.", "Its runs, timed or not, include those on the perfect crystal, and the semilocal search for the defect's structures."]}}